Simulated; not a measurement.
{"formula": "CdIn2SnAs4", "space_group": "I-42m", "property": "Raman spectrum", "method": {"name": "harmonic modes at Γ, from force constants by displacements in r²SCAN+rVV10", "program": "The DFT code, with our own scripts for the modes and their symmetries", "known_error": "In our tests on 8 metals, half of 23 measured Raman lines were met within 2.1%, but three were 13 to 15% off."}, "notes": ["Only a few kinds of bond are examined in naming a mode's motion, so it may also stretch others.", "The lines' areas aren't calculated.", "The k-points can move a metal's low modes far: in our tests a denser mesh raised one by half in one metal, and made a large imaginary one real in another.", "The values leave out spin–orbit coupling."], "caution": "Some of these results are doubtful; see the notes after them.", "values": {"lines_allowed_by_symmetry": 14, "strongest_line_cm-1": null, "strongest_line_percent_of_area": null, "strongest_line_efficiency_1e-9_per_cm_per_sr": null, "total_efficiency_1e-9_per_cm_per_sr": null, "lines": [{"frequency_cm-1": 47, "symmetry": "E", "kinetic_energy_and_motion": "In 33%, Cd 32%, As 30%"}, {"frequency_cm-1": 63, "symmetry": "B1", "kinetic_energy_and_motion": "In 76%, As 24%"}, {"frequency_cm-1": 63, "symmetry": "B2", "kinetic_energy_and_motion": "Cd 50%, Sn 27%, As 22%"}, {"frequency_cm-1": 76, "symmetry": "E", "kinetic_energy_and_motion": "In 36%, As 30%, Sn 26%"}, {"frequency_cm-1": 142, "symmetry": "E", "kinetic_energy_and_motion": "In 47%, Cd 32%, Sn 17%"}, {"frequency_cm-1": 166, "symmetry": "B2", "kinetic_energy_and_motion": "In 44%, Sn 30%, Cd 21%"}, {"frequency_cm-1": 181, "symmetry": "A1", "kinetic_energy_and_motion": "As 100%"}, {"frequency_cm-1": 197, "symmetry": "A1", "kinetic_energy_and_motion": "As 100%"}, {"frequency_cm-1": 204, "symmetry": "E", "kinetic_energy_and_motion": "As 67%, In 17%"}, {"frequency_cm-1": 204, "symmetry": "B2", "kinetic_energy_and_motion": "As 64%, In 23%; stretches In–As"}, {"frequency_cm-1": 214, "symmetry": "E", "kinetic_energy_and_motion": "As 65%, In 34%; stretches In–As"}, {"frequency_cm-1": 225, "symmetry": "E", "kinetic_energy_and_motion": "As 64%, Sn 32%; stretches Sn–As"}, {"frequency_cm-1": 227, "symmetry": "B1", "kinetic_energy_and_motion": "As 76%, In 24%; stretches In–As"}, {"frequency_cm-1": 229, "symmetry": "B2", "kinetic_energy_and_motion": "As 70%, Sn 27%; stretches Sn–As"}], "optical_modes_by_where_symmetry_allows_them": {"Raman": "2A1 + 2B1", "Raman and infrared": "4B2 + 6E", "neither Raman nor infrared": "A2"}}, "structure": {"cell": {"a": 6.101, "c": 12.059}, "sites": [["Cd", "2a", 0, 0, 0], ["In", "4d", 0, 0.5, 0.25], ["Sn", "2b", 0, 0, 0.5], ["As", "8i", 0.248, 0.248, 0.3757]], "relaxed_in": "r²SCAN+rVV10", "starting_structure": "a calculated one, made by putting other elements into a structure from the Materials Project or the Crystallography Open Database and relaxing it with the learned potential PET-OMat"}, "ground_state": {"method": "r²SCAN+rVV10", "program": "dft", "energy_above_hull_meV_per_atom": 1, "magnetic_order": "none"}, "notes_on_the_results": {"notes": ["In r²SCAN+rVV10 the crystal has no gap, so any laser would be in resonance.", "A separate calculation of its harmonic spectrum, by frozen waves, found no imaginary mode at its own wavevectors.", "The remaining notes are on the crystal's structure and ground state.", "The ground state's bands, in r²SCAN+rVV10, touch or overlap only slightly, and that functional can close a real gap."]}, "run_times": {"this_property": ["r²SCAN+rVV10 finite-difference Γ-point phonons with their ground state (8 atoms, 392 k-points): 5.0 min on 16 vCPUs (AMD EPYC)."]}}